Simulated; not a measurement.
{"formula": "Sr2Au2Sn3", "space_group": "Cmcm", "property": "Mössbauer parameters", "of": {"nucleus": "197Au"}, "method": {"name": "r²SCAN", "program": "dft", "known_error": "Those of linear gold(I) were 11 to 38% too small, and those of square-planar gold(III) up to 1.9 mm/s off, most of all where the measured one is near zero."}, "notes": ["Spin–orbit coupling is left out, which can move the gradients at and beside Au and Sn. In our tests it moved some heavy elements' by next to nothing, and Bi's in Bi₂Se₃ by over half.", "The remaining notes are on the crystal's structure and ground state.", "r²SCAN puts grey tin, the reference for Sn, about 0.1 eV per atom too far below white tin, the metal (against the real difference in Mehl et al., arXiv:2010.07168). So a metal's formation energy can be about 0.1 eV too high for each Sn atom, as our fit to measured intermetallics also finds, with a wide scatter. That changes its energy above the hull only where elemental Sn is a competing phase."], "values": {"sites": {"Au": {"isomer_shift_mm_per_s": null, "quadrupole_splitting_mm_per_s": -1.27, "Vzz_1e21_V_per_m2": -11.2, "asymmetry": 0.65, "Vzz_axis": "towards a neighbouring Au"}}}, "structure": {"cell": {"a": 4.839, "b": 20.96, "c": 7.508}, "sites": [["Sr", "4c", 0, 0.0573, 0.25], ["Sr", "4c", 0, 0.8374, 0.25], ["Au", "8f", 0, 0.3115, 0.5585], ["Sn", "4c", 0, 0.2266, 0.25], ["Sn", "8f", 0, 0.4364, 0.064]], "relaxed_in": "r²SCAN", "starting_structure": "a calculated one from the Alexandria database"}, "ground_state": {"method": "r²SCAN", "program": "dft", "energy_above_hull_meV_per_atom": 76, "magnetic_order": "none"}, "notes_on_the_results": {"notes": ["The parameters are for atoms at rest. Velocities are for the γ ray of 77.3 keV. The splitting has the sign of eQVzz, for the ground level's tabulated quadrupole moment Q of +547 mb (Stone, IAEA, INDC(NDS)-0833, 2021).", "At Au the isomer shift comes out as +2.30 mm/s.", "By Löwdin's projections in the DFT code, Au's d orbitals hold 9.68 electrons, and dxy + dx²−y² − (dxz + dyz)/2 − dz² is +0.02, with z along the axis of Vzz. These counts move charge from anions to cations, so they compare only between sites with like neighbours, and to about 0.03 electron. A positive imbalance makes Vzz more positive, but uneven p orbitals, which aren't counted, often outweigh it.", "The isomer shift is against a source in Pt, from the density at the nucleus by a straight line that is fitted to the measured shifts of 12 sites. It misses those by nearly a fifth of their range, so the shift isn't given as a value."]}, "run_times": {"this_property": ["r²SCAN single point with electric field gradients (14 atoms, 560 k-points): 3.8 min on 4 vCPUs (Intel Xeon).", "r²SCAN single point with electric field gradients on a coarser k-mesh as a check (14 atoms, 240 k-points): 94 s on 4 vCPUs (Intel Xeon).", "r²SCAN single point (14 atoms, 240 k-points): 25 s on 16 vCPUs (Intel Xeon).", "Together these used 28 vCPU-minutes."]}}